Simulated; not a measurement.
{"property": "formation energy and charge levels of a defect in a 2D semiconductor or insulator", "host": "monolayer WS₂ (2H) under 4% biaxial tension", "formula": "WS2", "defect": "Ni on a site of W", "symbol": "Ni_W", "series": ["Atoms on a site of W, in monolayer WS₂ under 4% biaxial tension, with what is put in changing", "Ni_W in monolayer WS₂, with the biaxial strain changing"], "method": "Plane-wave PAW DFT in our DFT code, on a free-standing monolayer that repeats only in its plane, with no symmetry and no vibrations. r²SCAN+rVV10 made 113 rough relaxations in a cell of 48 sites at one k-point, from different sites, remade bonds, random moves and net spins, and from the lowest neutral shapes among 120 relaxations in a learned potential. The search had no starts from the learned potential PET-MAD. In 3,051 other cases its starts gave a neutral form over 0.1 eV (4% of a typical gap) below the other first starts' in 1.0%, and such a form of another defect in 2.4%. That test covered only neutral states. r²SCAN+rVV10 relaxed the lowest few at each charge in the main cell of 108 sites at Γ, and HSE06, which has no dispersion here, relaxed the lowest few of those, and each charge's shape at the next. r²SCAN+rVV10 also tried HSE06's lowest. rev-vdW-DF2 relaxed only r²SCAN+rVV10's lowest, or failing that HSE06's. Each of these three functionals has its own lattice, which is strained and held. Forces were brought under 0.025 eV/Å. The charges from −2 to +2 were tried. The screened hybrid is a single point on HSE06's structure. It is r²SCAN with a share of exact exchange that follows the sheet's calculated screening, from 6% at short range to 100% at long range. Spin–orbit coupling is only in the values that name it, which are single points with any moment along the normal. Each listed charge's lowest state in the main cell was tested by our DFT code's search for lower electronic states. A charged cell is corrected to a lone defect by our own form of the dielectric-slab correction (after Komsa and others, Phys. Rev. X 4, 031044), with r²SCAN+rVV10's static polarisabilities and the far atoms' potentials.", "lab_check_and_known_error": "This kind missed its lab check for levels, sites and ionisation energies, and passed it for the type of doping. The levels were measured by tunnelling in Mo and W dichalcogenides on substrates, while these sheets are free, and are themselves uncertain by 0.1 to 0.35 eV. With spin–orbit shifts added, HSE06's one-electron levels missed 21 measured depths by 0.30 eV on average (14% of the gap, against a mark of 10%), mostly by being shallower, and ordered 87% of clearly different pairs rightly. Its charge transition levels missed 12 by 0.29 eV (15%), the screened hybrid's by 0.27 (14%), and both ordered only 55% rightly. HSE06 had the measured type of doping in 24 of 26 cases, and the site, shape or spin in 10 of 14, some of them measured on thicker crystals, and two hosts' ionisation energies missed by 3% on average. Before doubtful measurements were set aside those were 25 of 29, 10 of 15 and, for three hosts, 6%. No formation energy was checked against a measurement. In r²SCAN+rVV10, and mostly in Mo and W dichalcogenides, a cell about twice as large moved formation energies and levels by 0.02 eV on average (under 1% of the mean energy or gap), though a shallow carrier's can move by 0.2. In that functional VASP repeated 49 formation energies to 0.02 eV on average (0.7% of their mean size), and 99 levels to under 0.01 eV (0.3% of the gap). In 59 cases from across this kind, a search with three times the starts found an HSE06 state that was over 0.1 eV lower (4% of a typical gap) at 10 of 195 charges, by up to 0.85 eV, though at none in a Mo or W dichalcogenide.", "definitions": "A defect counts as named while its guests stay near their sites and no other atom leaves its own by most of a bond. Other defects of the same atoms, such as swaps, weren't searched in full. Charge transition levels are thermodynamic, between the lowest shapes and spins found at each charge, and include the weakly screened energy of charging a sheet in vacuum. Of the band gaps, only the screened hybrid's and G₀W₀'s have that energy too, so a level just beyond another method's edge (a negative depth) can be inside a free sheet's gap. The screened hybrid's depths can be a few tenths of an eV too large, as its gap is mostly wider than G₀W₀'s and lacks spin–orbit coupling. A substrate or a dielectric would narrow the gap, and make donors and acceptors shallower. A carrier spreads over the cell if its mean weight on the outer half of the atoms is over 60% of that on all. A charge that is only such a carrier isn't counted, and a method that doesn't hold a charge has no value for its levels. A defect that is positive at mid-gap acts as a donor, and one that is negative as an acceptor, while a neutral one may still be a deep trap. There two charges are given where a level lies within 0.1 eV, and a neutral defect's spread carrier counts as given up. The screening length is 2π times the in-plane polarisability. One-electron levels are Kohn–Sham eigenvalues above that method's valence band, aligned by the far atoms with no charge correction. They're among the ten bands on either side of the last filled one, less those that spread over the cell. Without spin or spin–orbit coupling each holds two electrons. HSE06's solid reservoirs have r²SCAN+rVV10's cells, which are scaled to its own minimum unless they hold layers, chains or molecules. In a limit that is rich in one of the host's elements, the monolayer sets the other's, and no further compound is considered. A method in which the monolayer is unstable against its elements has no such limits. Heights count from the bent sheet, and nearest atoms are in Å from the defect's middle, with z along the normal. Moments are Hirshfeld's. A small v is a vacancy.", "notes": ["The functionals differ over magnetic metals, and HSE06 suits them least, so formation energies from metallic Ni are less sure, though the levels don't rest on that. In HSE06, r²SCAN+rVV10 and rev-vdW-DF2 that metal has 0.9, 0.7 and 0.6 μB, and a cohesion of 3.4, 4.8 and 4.9 eV an atom.", "Ni_W(+1) is counted, in r²SCAN+rVV10 and the runs that start from it, with another shape. There: One Ni lies 0.14 Å along the normal and 0.68 Å sideways from a site of W, with 4 S at 2.24 Å and 4 W at 2.83 (×2), 3.41 and 3.43 Å. From it, that site's other neighbours are 2 S at 2.83 and 3.42 Å.", "Ni_W(0) has another spin within 0.05 eV in HSE06, so its spin is undecided.", "Ni_W(0) ended with other moments in r²SCAN+rVV10 with spin–orbit coupling than it started with.", "Ni_W(-1) is counted, in r²SCAN+rVV10 and the runs that start from it, with a net spin of 1 μB and another shape. There: One Ni lies 0.84 Å sideways from a site of W, with 4 S at 2.21 Å and 3 W at 2.74 (×2) and 3.43 Å. From it, that site's other neighbours are 2 S at 3.33 Å.", "Ni_W(-1) has another spin within 0.05 eV in HSE06, so its spin is undecided.", "Ni_W(-2) has opposed moments in HSE06, which favours them, so it may be a broken-symmetry stand-in for the true spin state. Its largest moment is 0.5 μB there, and 0.0 in r²SCAN+rVV10, where a search found a state only 11 meV lower, probably with moments.", "In HSE06 the level to the charge +2 lies well inside the valence band, and isn't listed."], "host_values": {"lattice_constants_Å": {"HSE06": [3.285], "r²SCAN+rVV10": [3.297], "rev-vdW-DF2": [3.3]}, "bonds_in_HSE06_Å": {"W–S": [2.43]}, "band_gap_eV": {"HSE06": 1.38, "screened hybrid": 1.91, "r²SCAN+rVV10": 1.02, "rev-vdW-DF2": 1.01, "r²SCAN+rVV10 with spin–orbit coupling": 0.99}, "valence_band_from_the_vacuum_eV": {"HSE06": -5.89, "screened hybrid": -6.17, "r²SCAN+rVV10": -5.69, "rev-vdW-DF2": -5.74, "r²SCAN+rVV10 with spin–orbit coupling": -5.67}, "static_screening_length_in_r²SCAN+rVV10_Å": 41.2, "formation_energy_eV_per_formula_unit": {"HSE06": -2.58, "r²SCAN+rVV10": -2.39, "rev-vdW-DF2": -2.34}}, "formation_energy_when_neutral_eV": {"from fcc Ni and bcc W": {"HSE06": 4.0, "r²SCAN+rVV10": 3.76, "rev-vdW-DF2": 3.82}, "on the two limits": "They are lower bounds, since a guest's own compounds with the host's elements may form first, which can raise them by several eV.", "W-rich, with Ni from fcc Ni": {"HSE06": 4.0, "r²SCAN+rVV10": 3.76, "rev-vdW-DF2": 3.82}, "S-rich, with Ni from fcc Ni": {"HSE06": 1.41, "r²SCAN+rVV10": 1.37, "rev-vdW-DF2": 1.47}}, "charge_with_the_Fermi_level_at_mid_gap": {"HSE06": "0", "screened hybrid": "0", "r²SCAN+rVV10": "0", "rev-vdW-DF2": "0"}, "charges_stable_within_the_gap": {"HSE06": [0, -1], "screened hybrid": [1, 0, -1]}, "charge_transition_levels": [{"transition": "(+1/0)", "caution": "Some of these results are doubtful; see the notes after them.", "from_the_vacuum_eV": {"HSE06": -5.99, "screened hybrid": -5.98, "r²SCAN+rVV10": -5.95, "rev-vdW-DF2": -5.92, "r²SCAN+rVV10 with spin–orbit coupling": -5.9}, "above_the_valence_band_eV": {"HSE06": -0.1, "screened hybrid": 0.19, "r²SCAN+rVV10": -0.26, "rev-vdW-DF2": -0.18, "r²SCAN+rVV10 with spin–orbit coupling": -0.22}, "below_the_conduction_band_eV": {"HSE06": 1.48, "screened hybrid": 1.72, "r²SCAN+rVV10": 1.28, "rev-vdW-DF2": 1.19, "r²SCAN+rVV10 with spin–orbit coupling": 1.21}, "notes_on_the_results": {"caution": ["At the charge +1, r²SCAN+rVV10 has another shape or spin than HSE06, and rev-vdW-DF2 starts from that."]}}, {"transition": "(0/-1)", "caution": "Some of these results are doubtful; see the notes after them.", "from_the_vacuum_eV": {"HSE06": -5.03, "screened hybrid": -4.86, "r²SCAN+rVV10": -4.99, "rev-vdW-DF2": -5.06, "r²SCAN+rVV10 with spin–orbit coupling": -4.99}, "above_the_valence_band_eV": {"HSE06": 0.86, "screened hybrid": 1.31, "r²SCAN+rVV10": 0.7, "rev-vdW-DF2": 0.68, "r²SCAN+rVV10 with spin–orbit coupling": 0.69}, "below_the_conduction_band_eV": {"HSE06": 0.52, "screened hybrid": 0.6, "r²SCAN+rVV10": 0.31, "rev-vdW-DF2": 0.33, "r²SCAN+rVV10 with spin–orbit coupling": 0.3}, "notes_on_the_results": {"caution": ["At the charge -1, r²SCAN+rVV10 has another shape or spin than HSE06, and rev-vdW-DF2 starts from that."]}}, {"transition": "(-1/-2)", "caution": "Some of these results are doubtful; see the notes after them.", "from_the_vacuum_eV": {"HSE06": -4.0, "screened hybrid": -4.17, "r²SCAN+rVV10": -4.01, "rev-vdW-DF2": -4.1, "r²SCAN+rVV10 with spin–orbit coupling": -3.99}, "above_the_valence_band_eV": {"HSE06": 1.88, "screened hybrid": 2.0, "r²SCAN+rVV10": 1.68, "rev-vdW-DF2": 1.64, "r²SCAN+rVV10 with spin–orbit coupling": 1.68}, "below_the_conduction_band_eV": {"HSE06": -0.5, "screened hybrid": -0.09, "r²SCAN+rVV10": -0.67, "rev-vdW-DF2": -0.63, "r²SCAN+rVV10 with spin–orbit coupling": -0.7}, "notes_on_the_results": {"caution": ["At the charge -1, r²SCAN+rVV10 has another shape or spin than HSE06, and rev-vdW-DF2 starts from that."]}}], "agreement_of_the_methods": "HSE06, r²SCAN+rVV10 and rev-vdW-DF2 agree on the sign of the formation energy from the elements, and span 0.24 eV, or 6% of the largest. HSE06, screened hybrid, r²SCAN+rVV10 and rev-vdW-DF2 agree on its charge at mid-gap. From the vacuum, the 4 functionals' (+1/0) levels span 0.07 eV, or 5% of HSE06's gap. From the vacuum, the 4 functionals' (0/-1) levels span 0.20 eV, or 15% of HSE06's gap. From the vacuum, the 4 functionals' (-1/-2) levels span 0.17 eV, or 12% of HSE06's gap.", "states": [{"charge": 1, "method": "HSE06", "net_spin_μB": 1, "structure": "One Ni lies 0.73 Å sideways from a site of W, with 4 S at 2.24 Å and 4 W at 2.80 (×2), 3.39 and 3.43 Å. From it, that site's other neighbours are 2 S at 3.22 and 3.25 Å.", "largest_moments_μB": ["W 0.37", "W 0.30", "W 0.16"], "Bader_charges_e": ["Ni +0.56"], "one_electron_levels_in_the_gap_eV": {"HSE06": ["0.44: up, empty, 56% on W, 35% on S, 9% on Ni", "0.77: up, empty, 61% on W, 30% on S, 9% on Ni", "0.50: down, empty, 55% on W, 34% on S, 12% on Ni", "0.64: down, empty, 65% on W, 31% on S, 5% on Ni", "1.08: down, empty, 68% on W, 28% on S"], "r²SCAN+rVV10 with spin–orbit coupling": ["0.20 (×2): empty", "0.36 (×2): empty", "0.58: empty", "0.75: empty", "0.82: empty"]}, "charge_correction_eV": 0.7, "nearest_atoms": ["Ni 0.00 0.00 0.01", "S 0.59 1.58 1.46", "S 0.59 1.58 -1.46", "S -1.09 -1.28 -1.47", "S -1.10 -1.28 1.48", "S 2.47 -1.39 1.52", "S 2.49 -1.40 -1.54", "W -2.78 -0.37 0.00", "W -1.03 2.62 0.00", "W 2.30 2.54 0.00", "W -1.08 -3.21 0.00", "W 2.43 -3.19 0.00", "W 4.02 -0.40 0.00", "S -2.68 1.57 1.50", "S -2.68 1.57 -1.50"], "next_states_found": [{"higher_by_eV": {"HSE06": 0.0}, "net_spin_μB": 1, "structure": "One Ni lies 0.35 Å along the normal and 0.33 Å sideways from a site of W, with 5 S at 2.34 (×2), 2.44 and 2.51 (×2) Å and 4 W at 3.09 (×2) and 3.38 (×2) Å. From it, that site's other neighbours are 1 S at 3.32 Å."}, {"higher_by_eV": {"HSE06": 0.13}, "net_spin_μB": 3, "structure": "One Ni lies 0.08 Å sideways from a site of W, with 6 S at 2.49 (×4) and 2.50 (×2) Å and 6 W at 3.31 (×2), 3.33 (×2) and 3.42 (×2) Å."}]}, {"charge": 0, "method": "HSE06", "net_spin_μB": 2, "structure": "One Ni lies 0.79 Å sideways from a site of W, with 4 S at 2.23 Å and 4 W at 2.77 (×2) and 3.41 (×2) Å. From it, that site's other neighbours are 2 S at 3.33 Å.", "largest_moments_μB": ["W 0.32", "W 0.31", "W 0.26", "W 0.25", "Ni 0.21", "W 0.18", "W 0.18"], "Bader_charges_e": ["Ni +0.55"], "one_electron_levels_in_the_gap_eV": {"HSE06": ["0.02: up, filled, 66% on W, 32% on S", "0.06: up, filled, 58% on W, 35% on S, 8% on Ni", "0.74: up, empty, 62% on W, 31% on S, 8% on Ni", "0.82: down, empty, 53% on W, 32% on S, 15% on Ni", "0.88: down, empty, 66% on W, 31% on S", "1.27: down, empty, 71% on W, 25% on S"], "r²SCAN+rVV10 with spin–orbit coupling": ["0.05: filled", "0.09: filled", "0.37 (×2): empty", "0.66: empty", "0.70: empty", "0.97: empty"]}, "nearest_atoms": ["Ni 0.00 0.00 0.00", "S 1.04 -1.31 1.46", "S 1.04 -1.31 -1.46", "S -0.61 1.56 1.46", "S -0.62 1.56 -1.46", "S -2.56 -1.48 1.54", "S -2.56 -1.48 -1.54", "W 1.02 2.57 0.00", "W 2.74 -0.40 0.00", "W 1.02 -3.25 0.00", "W -2.30 2.51 0.00", "W -4.07 -0.51 0.00", "W -2.48 -3.28 0.00", "S 2.66 1.53 1.51", "S 2.66 1.53 -1.51"], "next_states_found": [{"higher_by_eV": {"HSE06": 0.01}, "net_spin_μB": 2, "structure": "One Ni lies 0.31 Å along the normal and 0.39 Å sideways from a site of W, with 5 S at 2.33 (×2), 2.46, 2.48 and 2.50 Å and 4 W at 3.04 (×2), 3.35 and 3.43 Å. From it, that site's other neighbours are 1 S at 3.30 Å."}, {"higher_by_eV": {"HSE06": 0.02}, "net_spin_μB": 0, "structure": "One Ni lies 0.78 Å sideways from a site of W, with 4 S at 2.23 Å and 4 W at 2.77 (×2), 3.37 and 3.43 Å. From it, that site's other neighbours are 2 S at 3.33 Å. Its moments are opposed (a broken-symmetry state), so this isn't a true gap between multiplets."}]}, {"charge": -1, "method": "HSE06", "net_spin_μB": 3, "structure": "One Ni lies 0.29 Å along the normal and 0.43 Å sideways from a site of W, with 5 S at 2.34 (×2), 2.46 (×2) and 2.51 Å and 4 W at 3.00 (×2) and 3.41 (×2) Å. From it, that site's other neighbours are 1 S at 3.32 Å.", "largest_moments_μB": ["Ni 1.38", "W 0.40", "W 0.40", "W 0.30", "W 0.30", "W -0.20", "W -0.20"], "Bader_charges_e": ["Ni +0.78"], "one_electron_levels_in_the_gap_eV": {"HSE06": ["0.16: up, filled, 60% on W, 37% on S", "0.31: up, filled, 60% on W, 36% on S", "1.06: up, empty, 63% on W, 32% on S, 5% on Ni", "1.17: down, empty, 64% on W, 32% on S"], "r²SCAN+rVV10 with spin–orbit coupling": ["0.15: filled", "0.22: filled", "0.34: filled", "0.66: empty", "0.75: empty", "0.88: empty"]}, "charge_correction_eV": 0.75, "nearest_atoms": ["Ni 0.00 0.00 0.29", "S 1.99 -1.15 1.30", "S 0.39 1.89 1.62", "S -1.44 -1.28 1.62", "S 0.38 1.75 -1.40", "S -1.33 -1.20 -1.40", "S 2.29 -1.32 -1.71", "W -1.26 2.71 0.07", "W -2.98 -0.26 0.07", "W 2.11 -3.09 -0.12", "W 3.73 -0.28 -0.12", "W 2.01 2.74 0.02", "W -1.36 -3.11 0.02", "S -2.92 1.68 1.56", "S -2.89 1.67 -1.44"], "next_states_found": [{"higher_by_eV": {"HSE06": 0.01}, "net_spin_μB": 1, "structure": "One Ni lies 0.81 Å sideways from a site of W, with 4 S at 2.21 Å and 3 W at 2.75 (×2) and 3.41 Å. From it, that site's other neighbours are 2 S at 3.33 Å. Its moments are opposed (a broken-symmetry state), so this isn't a true gap between multiplets."}, {"higher_by_eV": {"HSE06": 0.08}, "net_spin_μB": 1, "structure": "One Ni lies 0.29 Å along the normal and 0.44 Å sideways from a site of W, with 5 S at 2.33 (×2), 2.45 and 2.49 (×2) Å and 4 W at 3.00 (×2), 3.40 and 3.43 Å. From it, that site's other neighbours are 1 S at 3.31 Å. Its moments are opposed (a broken-symmetry state), so this isn't a true gap between multiplets."}]}, {"charge": -2, "method": "HSE06", "net_spin_μB": 0, "structure": "One Ni lies 0.85 Å sideways from a site of W, with 4 S at 2.21 Å and 2 W at 2.73 Å. From it, that site's other neighbours are 2 S at 3.35 Å.", "largest_moments_μB": ["W -0.46", "W -0.45", "Ni 0.23", "W 0.21", "W 0.21", "W 0.19", "W 0.19"], "Bader_charges_e": ["Ni +0.56"], "one_electron_levels_in_the_gap_eV": {"HSE06": ["0.37: up, filled, 54% on W, 33% on S, 14% on Ni", "0.55: up, filled, 67% on W, 31% on S", "0.43 (×2): down, filled, 62% on W, 34% on S", "1.33: down, empty, 63% on W, 24% on S, 14% on Ni"], "r²SCAN+rVV10 with spin–orbit coupling": ["0.43 (×2): filled", "0.61 (×2): filled", "0.92 (×2): empty"]}, "charge_correction_eV": 2.89, "nearest_atoms": ["Ni 0.00 0.00 0.00", "S -0.67 1.53 1.45", "S 0.99 -1.34 1.45", "S -0.67 1.53 -1.45", "S 0.99 -1.34 -1.46", "S -2.59 -1.50 1.52", "S -2.59 -1.50 -1.52", "W 2.70 -0.43 0.00", "W 0.98 2.55 0.00", "W 0.97 -3.30 0.00", "W -2.37 2.49 0.00", "S 2.61 1.51 1.50", "S 2.61 1.51 -1.51", "W -4.13 -0.53 0.00", "W -2.52 -3.31 0.00"], "next_states_found": [{"higher_by_eV": {"HSE06": 0.05}, "net_spin_μB": 4, "structure": "One Ni lies 0.27 Å along the normal and 0.44 Å sideways from a site of W, with 5 S at 2.33 (×2), 2.44 (×2) and 2.53 Å and 4 W at 3.00 (×2) and 3.40 (×2) Å. From it, that site's other neighbours are 1 S at 3.32 Å."}, {"higher_by_eV": {"HSE06": 0.07}, "net_spin_μB": 2, "structure": "One Ni lies 0.24 Å along the normal and 0.52 Å sideways from a site of W, with 5 S at 2.33 (×2), 2.42, 2.44 and 2.63 Å and 4 W at 2.92, 2.95, 3.39 and 3.43 Å. From it, that site's other neighbours are 1 S at 3.35 Å. Its moments are opposed (a broken-symmetry state), so this isn't a true gap between multiplets."}]}], "lowest_neutral_shapes_of_the_search": [{"method": "r²SCAN+rVV10, roughly, in the small cell", "above_the_lowest_eV": 0.0, "net_spin_μB": 2, "structure": "One Ni lies 0.75 Å sideways from a site of W, with 4 S at 2.23 Å and 4 W at 2.77 (×2) and 3.41 (×2) Å. From it, that site's other neighbours are 2 S at 3.25 Å."}, {"method": "r²SCAN+rVV10, roughly, in the small cell", "above_the_lowest_eV": 0.09, "net_spin_μB": 0, "structure": "One Ni lies 0.17 Å along the normal and 0.70 Å sideways from a site of W, with 5 S at 2.23 (×2), 2.25 (×2) and 2.74 Å and 3 W at 2.81 (×2) and 3.39 Å. From it, that site's other neighbours are 1 S at 3.41 Å."}, {"method": "r²SCAN+rVV10, roughly, in the small cell", "above_the_lowest_eV": 0.23, "net_spin_μB": 2, "structure": "One Ni lies 0.29 Å along the normal and 0.47 Å sideways from a site of W, with 5 S at 2.29, 2.33, 2.38 and 2.45 (×2) Å and 4 W at 2.96 (×2), 3.34 and 3.40 Å. From it, that site's other neighbours are 1 S at 3.37 Å."}, {"method": "r²SCAN+rVV10, roughly, in the small cell", "above_the_lowest_eV": 0.29, "net_spin_μB": 4, "structure": "One Ni lies 0.10 Å sideways from a site of W, with 6 S at 2.45 (×4) and 2.49 (×2) Å and 6 W at 3.24, 3.26, 3.35, 3.38 and 3.42 (×2) Å."}], "run_times": ["r²SCAN+rVV10 single point in our DFT code (48 atoms): 14 s on 4 vCPUs (AMD EPYC).", "r²SCAN+rVV10 rough relaxations of the search, up to eight in turn, in our DFT code, 26 runs (48 atoms): 67 to 1,261 s each on 4 vCPUs (AMD EPYC 9755).", "relaxations with a learned potential, and not DFT (48 atoms): 8 s on one shared H100.", "r²SCAN+rVV10 single point in our DFT code, 7 runs (108 atoms): 31 to 151 s each on 16 vCPUs (AMD EPYC, AMD EPYC 9755, Intel Xeon).", "r²SCAN+rVV10 relaxation in our DFT code, 24 runs (108 atoms): 87 to 541 s each on 16 vCPUs (AMD EPYC 9755, Intel Xeon Platinum 8488C).", "HSE06 single point in our DFT code (108 atoms): 100 s on 16 vCPUs (AMD EPYC).", "HSE06 relaxation in our DFT code, 23 runs (108 atoms): 12 to 36 s each on one H100.", "HSE06 search for a lower electronic state in our DFT code, 9 runs (108 atoms): 38 to 114 s each on one H100.", "r²SCAN+rVV10 search for a lower electronic state in our DFT code, 7 runs (108 atoms): 962 to 1,394 s each on 16 vCPUs (AMD EPYC 9755, Intel Xeon Platinum 8488C).", "screened hybrid single point in our DFT code (108 atoms): 735 s on 16 vCPUs (AMD EPYC).", "screened hybrid single point with a search for a lower electronic state in our DFT code, 5 runs (108 atoms): 37 to 98 s each on one H100.", "rev-vdW-DF2 single point in our DFT code (108 atoms): 43 s on 16 vCPUs (Intel Xeon).", "rev-vdW-DF2 relaxation with a search for a lower electronic state in our DFT code, 5 runs (108 atoms): 107 to 405 s each on 16 vCPUs (AMD EPYC 9755).", "r²SCAN+rVV10 spin–orbit single point in our DFT code (108 atoms): 14 s on one H100.", "r²SCAN+rVV10 spin–orbit single point with a search for a lower electronic state in our DFT code, 5 runs (108 atoms): 16 to 151 s each on one H100."]}